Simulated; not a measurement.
{"formula": "P2Te2O9", "space_group": "Cc", "property": "electric field gradients and quadrupole couplings", "method": {"name": "r²SCAN", "program": "dft", "known_error": "In our tests on 74 crystals, 83 quadrupole couplings of various elements lay typically 10% from the measured ones, and within 25% four times in five, though small ones can be far off."}, "notes": ["The gradients are for atoms at rest. Vzz is the tensor's principal value of largest size. A coupling is the size of eQVzz/h, for the isotope's tabulated quadrupole moment Q (Stone, IAEA, INDC(NDS)-0833, 2021). A site's number counts its element's sites in the structure's order.", "Spin–orbit coupling is left out, which can move the gradients at and beside Te. In our tests it moved some heavy elements' by next to nothing, and Bi's in Bi₂Se₃ by over half.", "The remaining notes are on the crystal's structure and ground state.", "The gap in r²SCAN is typically 20 to 30% too narrow, by our tests.", "With spin–orbit coupling a gap in r²SCAN is usually too narrow, so it needn't be nearer the real one than the gap without."], "structure": {"cell": {"a": 5.373, "b": 13.675, "c": 9.606, "beta": 103.4}, "sites": [["P", "4a", 0, 0.0971, 0], ["P", "4a", 0.0588, 0.1832, 0.5913], ["Te", "4a", 0.0252, 0.4697, 0.0574], ["Te", "4a", 0.256, 0.2104, 0.2947], ["O", "4a", 0.0051, 0.2039, 0.9519], ["O", "4a", 0.0103, 0.1909, 0.4268], ["O", "4a", 0.0411, 0.2831, 0.6618], ["O", "4a", 0.0736, 0.0934, 0.1651], ["O", "4a", 0.1932, 0.0352, 0.9415], ["O", "4a", 0.2297, 0.4455, 0.4416], ["O", "4a", 0.3296, 0.1407, 0.6469], ["O", "4a", 0.3566, 0.3842, 0.1314], ["O", "4a", 0.4754, 0.1082, 0.3872]], "relaxed_in": "r²SCAN", "starting_structure": "a measured one from the Crystallography Open Database"}, "values": {"sites": {"P1": {"Vzz_1e21_V_per_m2": -0.67, "asymmetry": 0.62}, "P2": {"Vzz_1e21_V_per_m2": -1.69, "asymmetry": 0.55}, "Te1": {"Vzz_1e21_V_per_m2": -40.8, "asymmetry": 0.21}, "Te2": {"Vzz_1e21_V_per_m2": -38.2, "asymmetry": 0.17}, "O1": {"Vzz_1e21_V_per_m2": 10.6, "asymmetry": 0.41, "Vzz_axis": "at 18° to its shortest bond (to P)", "isotope": "17O", "quadrupole_coupling_size_MHz": 6.59, "highest_NQR_line_MHz": 1.92}, "O2": {"Vzz_1e21_V_per_m2": 11.2, "asymmetry": 0.38, "Vzz_axis": "at 23° to its shortest bond (to P)", "isotope": "17O", "quadrupole_coupling_size_MHz": 6.91, "highest_NQR_line_MHz": 2.02}, "O3": {"Vzz_1e21_V_per_m2": 9.24, "asymmetry": 0.6, "Vzz_axis": "at 21° to its shortest bond (to P)", "isotope": "17O", "quadrupole_coupling_size_MHz": 5.72, "highest_NQR_line_MHz": 1.62}, "O4": {"Vzz_1e21_V_per_m2": 10.1, "asymmetry": 0.53, "Vzz_axis": "at 22° to its shortest bond (to P)", "isotope": "17O", "quadrupole_coupling_size_MHz": 6.23, "highest_NQR_line_MHz": 1.78}, "O5": {"Vzz_1e21_V_per_m2": 10.9, "asymmetry": 0.36, "Vzz_axis": "at 23° to its shortest bond (to P)", "isotope": "17O", "quadrupole_coupling_size_MHz": 6.75, "highest_NQR_line_MHz": 1.98}, "O6": {"Vzz_1e21_V_per_m2": 10.6, "asymmetry": 0.62, "Vzz_axis": "at 21° to its shortest bond (to P)", "isotope": "17O", "quadrupole_coupling_size_MHz": 6.57, "highest_NQR_line_MHz": 1.85}, "O7": {"Vzz_1e21_V_per_m2": 10.3, "asymmetry": 0.54, "Vzz_axis": "at 21° to its shortest bond (to P)", "isotope": "17O", "quadrupole_coupling_size_MHz": 6.36, "highest_NQR_line_MHz": 1.81}, "O8": {"Vzz_1e21_V_per_m2": 11.6, "asymmetry": 0.25, "Vzz_axis": "at 13° to its shortest bond (to P)", "isotope": "17O", "quadrupole_coupling_size_MHz": 7.21, "highest_NQR_line_MHz": 2.14}, "O9": {"Vzz_1e21_V_per_m2": 16.5, "asymmetry": 0.53, "Vzz_axis": "at 21° to its shortest bond (to Te)", "isotope": "17O", "quadrupole_coupling_size_MHz": 10.2, "highest_NQR_line_MHz": 2.92}}}, "ground_state": {"method": "r²SCAN", "program": "dft", "energy_above_hull_meV_per_atom": 0, "magnetic_order": "none"}, "notes_on_the_results": {"notes": ["By Löwdin's projections, O2's p orbital along the axis of Vzz holds 1.50 electrons, and the two across it 1.79 each on average; O8's p orbital along the axis of Vzz holds 1.51 electrons, and the two across it 1.81 each on average; O9's p orbital along the axis of Vzz holds 1.40 electrons, and the two across it 1.82 each on average. These counts move charge from anions to cations, so they compare only between sites with like neighbours, and to about 0.03 electron. In our tests such counts followed large changes of a gradient, but not always those of about 10%."]}, "run_times": {"this_property": ["r²SCAN single point with electric field gradients (26 atoms, 120 k-points): 15 s on 16 vCPUs (AMD EPYC).", "r²SCAN single point (26 atoms, 120 k-points): 26 s on 16 vCPUs (AMD EPYC).", "Together these used 11 vCPU-minutes."]}}